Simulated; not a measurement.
{"formula": "USb2S6", "space_group": "C2/m", "property": "refractive index and optical absorption", "method": {"name": "r²SCAN+rVV10 by independent particles, moved to HSE06's gap, without excitons, local fields, phonons or spin–orbit coupling", "program": "dft", "known_error": "In our tests on 54 crystals with direct gaps over 1.2 eV, it missed the refractive index measured below the gap by 3% on average, while Abbe numbers were about a quarter too high, and absorption near the edge was often only half the measured."}, "notes": ["The onsets share the error of HSE06's gap. In our three tests on gaps that end in an empty f level, HSE06 without spin–orbit coupling lay 0 to 1.1 eV above the measured optical gap.", "The remaining notes are on the crystal's structure and ground state.", "The ground state's two gaps alone don't show whether spin–orbit coupling has inverted the bands.", "Without spin–orbit coupling, a narrow gap in r²SCAN+rVV10 of a compound of Sb, Te, Hg or Tl can be too wide as well as too narrow.", "With spin–orbit coupling a gap in r²SCAN+rVV10 is usually too narrow, unless the bands are inverted, so it needn't be nearer the real one than the gap without."], "caution": "Some of these results are doubtful; see the notes after them.", "structure": {"cell": {"a": 17.676, "b": 3.93, "c": 6.773, "beta": 94.27}, "sites": [["U", "2a", 0, 0, 0], ["Sb", "4i", 0.3406, 0, 0.5602], ["S", "4i", 0.1337, 0, 0.1549], ["S", "4i", 0.2118, 0, 0.6845], ["S", "4i", 0.4687, 0, 0.2257]], "relaxed_in": "r²SCAN+rVV10", "starting_structure": "a calculated one from the Alexandria database"}, "values": {"refractive_index_at_long_wavelengths": 3.25, "electronic_permittivity": 10.5, "refractive_index_at_589_nm": 3.44, "refractive_index_at_589_nm_by_polarisation": {"at 29° from c": 2.58, "along b": 3.51, "at 33° from a": 4.1}, "birefringence_at_long_wavelengths": 0.691, "birefringence_at_589_nm": 1.526, "abbe_number": null, "onset_of_direct_absorption_at_1_per_μm_eV": 1.42, "onset_above_band_gap_eV": 0.34, "onset_of_direct_absorption_at_10_per_μm_eV": 1.74, "direct_absorption_at_589_nm_per_μm": 26, "efficiency_of_an_ideal_solar_cell_0.5_μm_thick_by_direct_absorption_percent": 22.7}, "ground_state": {"method": "r²SCAN+rVV10", "program": "dft", "energy_above_hull_meV_per_atom": 125, "magnetic_order": "none"}, "notes_on_the_results": {"notes": ["Every transition is moved up by 0.72 eV, which makes the least direct gap 1.38 eV, as in HSE06. The band gap in HSE06 is 1.07 eV, and without phonons nothing is absorbed between the two.", "The transition across r²SCAN+rVV10's least direct gap, at Γ, is forbidden or nearly so: its Kane energy 2|p|²/m is under 0.01 eV. The first transition at that point whose mean Kane energy is 1 eV or more lies 1.65 eV higher.", "Some polarisation reaches 1 per μm at 1.40 eV, and at 1.68 eV all of them do, a spread of 0.28 eV. The first polarisation lies at 36° from a and the last at 17° from a, 53° apart.", "Up to 8 eV, the mean ε₂, smoothed by 0.1 eV, has peaks of 9.4 at 1.9 eV, 8.1 at 3.0 eV and 13 at 4.9 eV.", "Light of 589 nm lies above the direct gap, so the index there is the real part of a complex one, which we haven't tested and which can change fast with the wavelength. The mean index doesn't rise from 656 nm to 486, where it is 3.83 and 3.10, so it has no Abbe number.", "Sunlight (AM1.5G) offers 44.8 mA/cm² above the band gap of 1.07 eV, of which a film 500 nm thick on a mirror, with no reflection at its front, absorbs 31.9 by direct transitions. With only the radiative loss of a perfect absorber with that gap, a film's efficiency would be 22.7%. With so indirect a gap a real film also absorbs with a phonon's help, as silicon does, and could be far more efficient. That is as uncertain as the absorption near the edge.", "The shift exceeds the gap that it corrects, so the strength of the absorption near the edge is uncertain. Local fields would lower the index and the absorption most for light polarised perpendicular to its layers. In our tests on four layered semiconductors, that index less the one within the layers was 0.2 to 0.6 too high, so a large birefringence may be half the real one, and a small one many times too small or of the wrong sign. With an empty 5f shell, the real absorption can begin far under HSE06's gap. UO₃'s begins about 1 eV under it (Wei et al., Chem. Sci. 16, 6744, 2025), and uranyl salts absorb from 2.5 eV (Skrodzki et al., Sci. Rep. 8, 11629, 2018), though our HSE06 gives UO₂F₂ a gap of 5.0 eV. If p, d or f levels of uranium and Sb form a band edge, spin–orbit coupling mixes them, which can brighten a weak or forbidden transition, though not one that parity forbids, and can shrink the spread between polarisations. r²SCAN+rVV10 misplaces the f levels of uranium, so the transitions from or to them are unreliable.", "Spin–orbit coupling, which is left out, narrows the least direct gap by 0.25 eV, and may move the onsets by as much."]}, "run_times": {"this_property": ["HSE06 single point with band energies (9 atoms, 80 k-points, bands at 7 k-points): 3.5 min on 16 vCPUs (Intel Xeon).", "r²SCAN+rVV10 single point with independent-particle optics (9 atoms, 144 k-points, 72-point k-mesh for the optics, 95 bands, k·p interpolation between the k-points): 76 s on 4 vCPUs (Intel Xeon).", "r²SCAN+rVV10 single point with independent-particle optics (9 atoms, 144 k-points, 1 k-point for the optics, 27 empty bands): 62 s on 4 vCPUs (Intel Xeon).", "Together these used 65 vCPU-minutes."]}}